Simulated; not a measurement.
{"formula": "Y2Ga3Ge2", "space_group": "C2/m", "property": "electric field gradients and quadrupole couplings", "method": {"name": "r²SCAN", "program": "dft", "known_error": "In our tests on 74 crystals, 83 quadrupole couplings of various elements lay typically 10% from the measured ones, and within 25% four times in five, though small ones can be far off."}, "notes": ["The gradients are for atoms at rest. Vzz is the tensor's principal value of largest size. A coupling is the size of eQVzz/h, for the isotope's tabulated quadrupole moment Q (Stone, IAEA, INDC(NDS)-0833, 2021). A site's number counts its element's sites in the structure's order."], "caution": "Some of these results are doubtful; see the notes after them.", "structure": {"cell": {"a": 10.368, "b": 4.064, "c": 6.768, "beta": 100.98}, "sites": [["Y", "4i", 0.3848, 0, 0.693], ["Ga", "2a", 0, 0, 0], ["Ga", "4i", 0.3013, 0, 0.1296], ["Ge", "4i", 0.1001, 0, 0.6327]], "relaxed_in": "r²SCAN", "starting_structure": "a calculated one from the Alexandria database"}, "values": {"sites": {"Y": {"Vzz_1e21_V_per_m2": 1.68, "asymmetry": 0.74}, "Ga1": {"Vzz_1e21_V_per_m2": 7.21, "asymmetry": 0.34, "Vzz_axis": "at 41° to its shortest bond (to Ge)", "isotope": "69Ga", "quadrupole_coupling_size_MHz": 29.8, "highest_NQR_line_MHz": 15.2}, "Ga2": {"Vzz_1e21_V_per_m2": -3.37, "asymmetry": 0.43, "Vzz_axis": "at 90° to its shortest bond (to Ge)", "isotope": "69Ga", "quadrupole_coupling_size_MHz": 13.9, "highest_NQR_line_MHz": 7.17}, "Ge": {"Vzz_1e21_V_per_m2": 6.98, "asymmetry": 0.66, "isotope": "73Ge", "quadrupole_coupling_size_MHz": 33.1, "highest_NQR_line_MHz": 5.31}}}, "ground_state": {"method": "r²SCAN", "program": "dft", "energy_above_hull_meV_per_atom": 65, "magnetic_order": "none"}, "notes_on_the_results": {"notes": ["By Löwdin's projections, Ga1's p orbital along the axis of Vzz holds 0.51 electrons, and the two across it 0.71 each on average; Ga2's p orbital along the axis of Vzz holds 0.78 electrons, and the two across it 0.64 each on average. These counts move charge from anions to cations, so they compare only between sites with like neighbours, and to about 0.03 electron. In our tests such counts followed large changes of a gradient, but not always those of about 10%.", "At Y and Ge, a coarser mesh of k-points may change the gradient by up to a quarter, or by 0.04 × 10²¹ V/m² where it is small."]}, "run_times": {"this_property": ["r²SCAN single point with electric field gradients, 2 runs (7 atoms): 17 s (1,512 k-points) and 27 s (3,200 k-points) on 16 vCPUs (AMD EPYC).", "r²SCAN single point (7 atoms, 576 k-points): 32 s on 4 vCPUs (AMD EPYC).", "Together these used 14 vCPU-minutes."]}}